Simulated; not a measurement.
{"formula": "La2MnGe3", "space_group": "Fmmm", "property": "orbital make-up of the electronic states", "method": {"name": "r²SCAN, with Löwdin's projections of the states", "program": "our DFT code", "known_error": "In our tests on 61 crystals, our DFT code and VASP agreed within 0.05 eV on a centre and 1 point on a share nine times in ten, but another choice of orbitals often changes a share by 10 to 60% of itself, and typically moves a centre by 0.1 eV, or by 0.3 for an early metal's d and 0.7 for a metal's p."}, "notes": ["Our DFT code projects the states on free atoms' orbitals, made orthogonal by Löwdin's method, and our own script averages over energy, so counts and shares are approximate.", "A shell's centre is the mean energy of the middle 80% of its filled states, over all its element's atoms, and its marks are the means around their 10% and 90% points. Its count includes its share of the bonds, so a formally empty shell has one too.", "Energies are from the Fermi level, and states are counted down to −12 eV, or −17 for La 5d, Ge 4s and Ge 4p. A shell may have gaps between its marks, so its centre is a mean and needn't be a level. Weight in a distant band can pull a mark far out, and the centre too.", "Densities of states are of both spins, and are converged to about 5%, except beside narrow peaks and in dips. Those at the Fermi level are averaged over about 0.1 eV, so beside a steep edge they take in its tail.", "The rest of the states lies in shells that aren't named, such as most elements' outer s, or in no orbital, as between the atoms. Most metals' empty p shells aren't projected on, so their neighbours' counts and shares take in part of that weight.", "The d shell of La is wide enough to take in part of the neighbours' states, so its weight in the filled states and at the Fermi level can be too high.", "The f shell of La is empty in the free atom, so its count is mixed in from other states, and its weight in the filled states and at the Fermi level depends much on the projection.", "The remaining notes are on the crystal's structure and ground state.", "r²SCAN can give a metal moments that are too large, or that the real one lacks, and can choose the wrong order."], "values": {"filled_shells": {"La 5d": {"electrons_per_atom": 2.2, "centre_eV": -2.23, "lower_mark_eV": -7.4, "upper_mark_eV": -0.4}, "La 4f": {"electrons_per_atom": 0.2, "centre_eV": -1.65, "lower_mark_eV": -5.2, "upper_mark_eV": -0.2}, "Mn 3d": {"electrons_per_atom": 5.6, "centre_eV": -3.11, "lower_mark_eV": -4.1, "upper_mark_eV": -1.1}, "Ge 4s": {"electrons_per_atom": 1.3, "centre_eV": -8.93, "lower_mark_eV": -10.8, "upper_mark_eV": -5.0}, "Ge 4p": {"electrons_per_atom": 2.9, "centre_eV": -2.92, "lower_mark_eV": -6.4, "upper_mark_eV": -1.1}}, "states_at_the_fermi_level_per_eV_per_atom": 0.44, "mean_states_per_eV_per_atom_in_ranges_from_the_fermi_level": {"−1.5 to 0 eV": 0.47, "−0.3 to 0 eV": 0.41, "0 to 0.3 eV": 0.44, "0 to 1.5 eV": 0.76}, "shares_at_the_fermi_level_percent": {"La 5d": 36, "Mn 3d": 27, "Ge 4p": 18, "La 4f": 7, "Ge 4s": 3, "the rest": 9}, "states_at_the_fermi_level_per_eV_per_atom_of_its_element": {"La 5d": 0.47, "La 4f": 0.095, "Mn 3d": 0.7, "Ge 4s": 0.03, "Ge 4p": 0.15}}, "structure": {"cell": {"a": 8.806, "b": 8.612, "c": 14.861}, "sites": [["La", "8f", 0.25, 0.25, 0.25], ["La", "8g", 0.2431, 0, 0], ["Mn", "8i", 0, 0, 0.3333], ["Ge", "8i", 0, 0, 0.1688], ["Ge", "16m", 0, 0.242, 0.4156]], "relaxed_in": "r²SCAN", "starting_structure": "a calculated one from the Alexandria database"}, "ground_state": {"method": "r²SCAN", "program": "our DFT code", "energy_above_hull_meV_per_atom": 58, "magnetic_order": "antiferromagnetic"}, "notes_on_the_results": {"notes": ["Within 1.5 eV of the Fermi level the density of states, per eV and atom and averaged over about 0.1 eV, is highest (1.07) at +1.35 eV. Within 1.5 eV of the Fermi level it is lowest (0.27) at −0.35 eV."]}, "run_times": {"this_property": ["Our DFT code, r²SCAN single point with density of states (12 atoms, 6×6×6 k-mesh, 12×12×12 k-mesh for the density of states, spin-polarised): 2.5 min on 16 vCPUs (AMD EPYC)."]}}